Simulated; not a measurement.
{"molecule": "GeCl4(PMe3)", "what": "The cross section and rate for the ionisation of tetrachloro(trimethylphosphine)germanium by electrons, with its polarisability, in the gas", "formula": "C3H9Cl4GeP", "ligands": {"PMe3": "trimethylphosphine"}, "about": "Each species is calculated as one molecule in vacuum, in its lowest form found. Molecules are chosen to fill series, and some have never been made.", "series": ["The ions of MCl4(PMe3), in the gas", "The ions of GeCl4L (L neutral), in the gas"], "method": {"structure": "The lowest form found of the neutral, a singlet, from starts that the learned potential OrbMol-v2 proposed. It was relaxed in ωB97X-D3(BJ), in PySCF.", "cross_section": "The binary-encounter-Bethe (BEB) model of Kim and Rudd (Phys. Rev. A 50, 3954), a formula with no fitted constant, on the binding and kinetic energies of Hartree–Fock orbitals from PySCF 2.15.1. Those are in def2-TZVP. The level with the largest share (93%) of the orbital that ωB97X-D3(BJ)'s ion lacks is moved to ωB97M-V's vertical ionisation energy, as is any that lies above that, and the others keep Hartree–Fock's energies, which are often too deep. The rates depend strongly on those levels, so they're rougher than the peak. It's the total over all the ions that a collision gives, but leaves out excitation followed by autoionisation. Orbitals of like energies are listed together. Atoms beyond Ne have that basis uncontracted, and SBKJC core potentials, after Huo and Kim (Chem. Phys. Lett. 319, 576). Ionisation from those cores is left out.", "on_G₀W₀'s_levels": "The same sum, on ωB97X-D3(BJ)'s orbitals in that basis, with their binding energies from PySCF's G₀W₀ (density-fitted, by analytic continuation), and with no level moved. Each estimates a band of the photoelectron spectrum, without spin–orbit coupling, though beyond about 20 eV a real band often breaks up into satellites. Levels that DFT puts deeper than 40 eV only keep DFT's energies, and are marked so. A level's make-up is Löwdin's, in the free atoms' orbitals.", "dipole_and_polarisability": "ωB97M-V without its VV10 term, in PySCF, with all electrons in x2c-TZVPPall and diffuse functions. The polarisability is the electronic part alone, from the dipole in small static fields."}, "checks_against_measurements": ["On 13 measured peak cross sections of main-group molecules (etchants, CO2 and halides of Si, Ga, Ge and Sn), BEB on Hartree–Fock's levels is off by a mean of 1.54 Å² (20.6%), and it misses the limits that were set beforehand (20% in values, 50% in their differences, and 85% of those with the right sign). Its mean signed error is -9.8%, and its largest is 3.71 Å². Its differences between related molecules are 38% off, and 10 of the 11 that are clearly not zero have the right sign. On those 13, BEB on G₀W₀'s levels is off by 22.7%, and misses the limits too. On 7 more (alcohols, oxides of nitrogen and C2H2), which are too few to judge, the two are off by 12.5% and 20.6%, or 16.1% and 19.5% with a rough value for SiMe4.", "The rates, and the cross sections away from the peak, aren't checked.", "On 240 measured photoelectron bands up to 20 eV, of 50 small closed-shell molecules with no metal (matched in order), G₀W₀ is off by a mean of 0.24 eV (1.6%) and at most 1.0 eV, which passes the limit of 3% that was set beforehand. On 58 measured first bands of closed shells, many with heavy atoms, G₀W₀ is off by a mean of 0.15 eV (1.3%) and at most 0.5 eV, which passes the limit of 3% that was set beforehand. Radicals' aren't checked.", "On 16 measured polarisabilities (of hydrides, halides, three metallocenes and OsO4), ωB97M-V is off by a mean of 0.31 Å³ (3.6%), which passes the limit of 6% that was set beforehand, as do its trends. It had no case like this one, so this counts as unchecked."], "vertical_ionisation_energy_eV": {"ωB97M-V": 9.48, "PBE0-D3(BJ)": 9.26, "r²SCAN-D4": 9.11, "B2GP-PLYP-D3(BJ)": 9.44}, "Hartree–Fock_orbitals_[binding_eV,kinetic_eV,electrons]": [[10.4, 25.0, 2, "moved to the ionisation energy"], [11.4, 24.9, 4], [11.9, 25.0, 2], [12.3, 23.9, 2], [12.7, 22.9, 4], [13.0, 22.6, 4], [14.1, 28.4, 4], [14.8, 21.0, 6], [15.8, 27.7, 2], [16.4, 25.9, 4], [17.2, 23.9, 4], [17.6, 21.7, 2], [19.0, 18.4, 2], [21.5, 20.3, 2], [26.8, 33.6, 4], [28.4, 15.4, 2], [29.3, 14.4, 4], [29.4, 22.9, 2], [30.5, 12.6, 2], [306.5, 435.9, 6]], "BEB_cross_section_Å²": {"10 eV": 0.0881, "12 eV": 0.596, "15 eV": 3.19, "20 eV": 9.37, "30 eV": 18.2, "50 eV": 25.4, "70 eV": 26.6, "100 eV": 25.6, "200 eV": 19.8, "500 eV": 11.4, "1000 eV": 6.82}, "its_peak": {"eV": 70, "Å²": 26.6}, "BEB_rate_coefficient_for_Maxwellian_electrons_m³_per_s": {"kT = 2 eV": {"value": 5e-16, "with_the_methods'_highest_and_lowest_ionisation_energies": [5e-16, 5.5e-16]}, "kT = 3 eV": {"value": 4.5e-15, "with_the_methods'_highest_and_lowest_ionisation_energies": [4.5e-15, 4.8e-15]}, "kT = 5 eV": {"value": 3.3e-14, "with_the_methods'_highest_and_lowest_ionisation_energies": [3.3e-14, 3.3e-14]}, "kT = 10 eV": {"value": 1.8e-13, "with_the_methods'_highest_and_lowest_ionisation_energies": [1.8e-13, 1.8e-13]}}, "on_G₀W₀'s_levels": {"G₀W₀_levels_[binding_eV,kinetic_eV,electrons,make-up]": [[9.8, 25.4, 2, "49% Cl 3p, 30% P 3p"], [10.5, 25.2, 4, "99% Cl 3p"], [11.1, 25.3, 2, "98% Cl 3p"], [11.4, 24.2, 2, "99% Cl 3p"], [11.9, 22.8, 8, "97% Cl 3p"], [13.1, 29.1, 4, "55% C 2p"], [13.5, 21.4, 2, "50% Cl 3p"], [13.8, 21.1, 4, "66% Cl 3p"], [14.8, 28.3, 2, "59% C 2p, 38% H 1s"], [15.3, 26.2, 4, "58% C 2p, 34% H 1s"], [16.1, 23.3, 6, "54% C 2p, 27% H 1s"], [17.4, 19.0, 2, "30% Cl 3p, 20% Ge 4s"], [19.3, 20.9, 2, "23% C 2p, 20% P 3s"], [23.6, 34.5, 4, "52% C 2s, 34% H 1s"], [23.8, 15.4, 2, "89% Cl 3s"], [24.5, 14.5, 4, "85% Cl 3s"], [25.3, 22.1, 2, "31% C 2s"], [25.8, 12.8, 2, "56% Cl 3s"], [280.6, 435.5, 6, "99% C 1s", "DFT's"]], "BEB_cross_section_Å²": {"10 eV": 0.0337, "12 eV": 0.995, "15 eV": 4.76, "20 eV": 12.1, "30 eV": 22.0, "50 eV": 29.5, "70 eV": 30.5, "100 eV": 29.0, "200 eV": 22.1, "500 eV": 12.6, "1000 eV": 7.51}, "its_peak": {"eV": 67, "Å²": 30.5}, "BEB_rate_coefficient_for_Maxwellian_electrons_m³_per_s": {"kT = 2 eV": 7.1e-16, "kT = 3 eV": 6.2e-15, "kT = 5 eV": 4.2e-14, "kT = 10 eV": 2.2e-13}, "agreement": "Its first level, at 9.78 eV, is 3% above ωB97M-V's vertical ionisation energy. Its peak is 15% above that on Hartree–Fock's levels, and its rate at kT = 3 eV is 37% above theirs."}, "in_ωB97M-V": {"dipole_moment_D": 7.95, "mean_polarisability_Å³": 22.5}, "atoms_in_ωB97X-D3(BJ)_Å": "Ge 0.000 0.000 0.000; Cl -2.185 0.192 -0.007; Cl 1.166 0.864 -1.646; Cl 0.306 1.699 1.335; Cl 0.948 -1.444 1.353; C -1.342 -3.182 -0.718; P -0.345 -1.883 -1.479; C 1.206 -2.660 -1.980; C -1.195 -1.414 -3.001; H -2.319 -2.765 -0.437; H -0.835 -3.537 0.189; H -1.482 -4.018 -1.418; H 1.010 -3.512 -2.649; H 1.828 -1.917 -2.497; H 1.738 -3.007 -1.084; H -0.598 -0.656 -3.525; H -1.335 -2.292 -3.649; H -2.172 -0.981 -2.746", "run_times": ["ωB97X-D3(BJ) relaxations of a neutral species, with its vibrations, and its single points in four functionals and with spin–orbit coupling, and its ions at that structure, its Hartree–Fock orbitals and its dipole in small fields, in PySCF (18 atoms): 1,498 s on 8 vCPUs (AMD EPYC).", "ωB97X-D3(BJ) single points of a neutral and its cation, with the neutral's Hartree–Fock orbitals and G0W0 levels, in PySCF (18 atoms): 516 s on 8 vCPUs (AMD EPYC)."]}